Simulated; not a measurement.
{"formula": "Ni12IrZn3", "space_group": "P4/mmm", "property": "magnetic ground state among collinear orders", "method": {"name": "r²SCAN", "program": "dft", "known_error": "On metals of V to Ni other than oxides and halides in our tests, it told rightly whether a magnet has a net moment or is an antiferromagnet in 82 of 96, made strong magnets' net moments 14% too large on average, and gave moments to 13 of 22 that have no magnetic order. Its competing phases and elements may have used any of our builds. Put on one zero, their energies agreed within 0.13 meV per atom in nine of ten, but about one magnetic run in fifty ended in another state."}, "notes": ["The moments are spins alone, and a site's is that within a sphere whose radius is about 0.4 of its atom's shortest bond.", "A label such as Ni1 counts that element's sites, in the structure's order.", "The values with spin–orbit coupling rest on a further run, with no atom moved and the spins started along c. All the others leave it out.", "Moments that are too large can reverse the polarisation's sign, as they do in iron.", "In our tests r²SCAN made most magnetic metals' net moments too large, a few by over half. A weak moment can be several times too large, and even a large one may not be real.", "The magnetic orders were compared without spin–orbit coupling, which is strong on Ir, and can change which is lowest."], "caution": "Some of these results are doubtful; see the notes after them.", "values": {"magnetic_order": "ferromagnetic", "kind_of_order_is_decided_in_this_method": true, "net_moment_μB_per_formula_unit": 6.79, "magnetisation_T": 0.44, "site_moments_μB": {"Ni1": 0.73, "Ni2": 0.48, "Ni3": 0.54, "Ni4": 0.67, "Ni5": 0.46, "Ir": 0.74, "Zn2": -0.03}, "spin_polarisation_at_fermi_level_percent": -61, "with_spin_orbit": {"sizes_of_spin_moments_μB": {"Ni": {"from": 0.48, "to": 0.69}, "Ir": 0.71}, "net_spin_moment_μB_per_formula_unit": 6.84}, "without_it_on_the_same_k_points": {"sizes_of_spin_moments_μB": {"Ni": {"from": 0.48, "to": 0.74}, "Ir": 0.77}, "net_spin_moment_μB_per_formula_unit": 7.07}, "list_of_orders": [{"order": "parallel spins", "energy_meV_per_magnetic_atom": 0}, {"order": "spins opposed in all of the Ni3–Ni5 pairs at 2.50 Å", "energy_meV_per_magnetic_atom": 14.6}, {"order": "no moments", "energy_meV_per_magnetic_atom": 46}]}, "structure": {"cell": {"a": 3.563, "c": 14.061}, "sites": [["Ni", "1a", 0, 0, 0], ["Ni", "1b", 0, 0, 0.5], ["Ni", "2g", 0, 0, 0.2514], ["Ni", "4i", 0, 0.5, 0.1272], ["Ni", "4i", 0, 0.5, 0.376], ["Ir", "1c", 0.5, 0.5, 0], ["Zn", "1d", 0.5, 0.5, 0.5], ["Zn", "2h", 0.5, 0.5, 0.2537]], "relaxed_in": "r²SCAN", "starting_structure": "a calculated one from the Alexandria database"}, "ground_state": {"method": "r²SCAN", "program": "dft", "energy_above_hull_meV_per_atom": 15}, "notes_on_the_results": {"notes": ["By their coarse meshes of k-points, the list's energies can be several meV off.", "The polarisation is averaged over about 0.1 eV, and is negative since it favours the minority spin.", "This is the lowest state found from 49 collinear starts. The list's distances and energies, per Ni or Ir atom, are from rougher runs with fewer k-points, on the structure relaxed from parallel spins. With the two compared states relaxed and with the full k-points, the best other state lies 15.0 meV per Ni or Ir atom higher."]}}